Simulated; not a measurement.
{"formula": "SrAlGe", "space_group": "P-6m2", "property": "surface energy and work function", "of": {"face": "(1 0 -1 0)", "terminations": ["half a plane of Sr, with Al at 1.24 Å beneath it as cut", "half a plane of Sr, with Ge at 1.24 Å beneath it as cut"]}, "method": {"name": "r²SCAN on a slab", "program": "dft", "known_error": "In our r²SCAN tests, work functions were 0.2 eV too low on average and up to 0.7 (37 faces of 16 crystals), and five elements' mean surface energies within 21% of measurement; compounds' are untested."}, "notes": ["The surface stress is rough: in our test on one face of a metal, it went from 0.8 to 1.9 N/m with the mesh and the thickness.", "The cut leaves half of one plane on each side, and a face that ends in a whole plane can have very different values.", "The cut breaks 14.6 Sr–Al (3.44 Å), 14.6 Sr–Ge (3.44 Å) and 4.9 Al–Ge (2.48 Å) bonds per nm², for the two new faces together.", "The slab's two sides differ, so its energy and stress are their means, and any pair of numbers is in the order of the terminations.", "The slab is bare and stoichiometric. A learned potential (PET-OMat) chose its cut and starting positions, from which r²SCAN relaxed it, with its middle held. A reconstruction may have been missed, and no other thickness was tried."], "structure": {"cell": {"a": 4.298, "c": 4.772}, "sites": [["Sr", "1a", 0, 0, 0], ["Al", "1d", "1/3", "2/3", 0.5], ["Ge", "1f", "2/3", "1/3", 0.5]], "relaxed_in": "r²SCAN", "starting_structure": "a calculated one from the Materials Project", "slab": {"atoms": 24, "thickness_A": 14.9, "surface_cell": {"a": 4.3, "b": 9.54, "gamma": 90.0}}}, "values": {"mean_surface_energy_J_per_m2": 0.9, "work_function_eV": [2.85, 2.62], "mean_tensile_surface_stress_averaged_over_directions_N_per_m": 0.5, "outer_atoms_move_out_from_slab_middle_A": [{"Sr": -0.01}, {"Sr": -0.13}]}, "ground_state": {"method": "r²SCAN", "program": "dft", "energy_above_hull_meV_per_atom": 0, "magnetic_order": "none"}, "notes_on_the_results": {"notes": ["Another cut of this face gives 0.87 J/m², as the mean of its two sides."]}, "run_times": {"this_property": ["The learned potential PET-OMat, first guess at the structure, which DFT may not use (3 atoms): 8 s on 4 vCPUs (Intel Xeon).", "The learned potential PET-OMat, screening and relaxations of candidate slabs, 3 runs (at most 112 atoms): from 24 s (1 face) to 76 s (12 faces) on 16 vCPUs (Intel Xeon), summing to 2.2 min.", "r²SCAN relaxation in a fixed cell, 4 runs (cell with vacuum): from 8 s (9 atoms, 81 k-points, 4 steps) to 33 s (24 atoms, 36 k-points, 5 steps) on 16 vCPUs (AMD EPYC), summing to 97 s.", "r²SCAN single point, 3 runs (cell with vacuum): from 24 s (15 atoms, 169 k-points) to 35 s (24 atoms, 78 k-points) on 16 vCPUs (AMD EPYC), summing to 88 s.", "r²SCAN single point, 4 runs: from 12 s (3 atoms, 2,366 k-points) to 74 s (3 atoms, 3,887 k-points) on 4 vCPUs (AMD EPYC), summing to 2.3 min.", "Together these used 94 vCPU-minutes.", "These runs were for 4 cuts of its faces together."]}}